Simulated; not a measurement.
{"formula": "CuSe", "space_group": "P6_3/mmc", "property": "relaxed structure and ground state", "method": {"name": "AM05", "program": "VASP 6.6.1", "in_general": "The crystal is relaxed with density functional theory in VASP, a plane-wave PAW code, using AM05, a GGA functional, with spin. DFT starts from a learned potential's guess (PET-MAD or PET-OMat) where that lies near the starting structure, and from the starting structure too where the guess goes far. A few collinear magnetic orders are tried wherever a moment survives, and the relaxation keeps the starting symmetry unless such an order lowers it. All this is at 0 K, for perfectly ordered crystals, without zero-point energy, spin–orbit coupling, a Hubbard U or long-range dispersion forces. VASP gives the energies, forces and stresses, and our own optimiser moves the atoms and the cell, with the stress corrected for the finite cutoff."}, "structure": {"cell": {"a": 3.965, "c": 17.212}, "sites": [["Cu", "2c", "1/3", "2/3", 0.25], ["Cu", "4f", "1/3", "2/3", 0.6084], ["Se", "2d", "1/3", "2/3", 0.75], ["Se", "4e", 0, 0, 0.0699]], "relaxed_in": "AM05", "starting_structure": "a calculated one from the Materials Project", "before_relaxation": {"space_group": "P6_3/mmc", "cell": {"a": 4.021, "c": 17.485}, "sites": [["Cu", "2c", "1/3", "2/3", 0.25], ["Cu", "4f", "1/3", "2/3", 0.6077], ["Se", "2d", "1/3", "2/3", 0.75], ["Se", "4e", 0, 0, 0.0695]]}}, "values": {"volume_Å3_per_atom": 19.52, "density_g_per_cm3": 6.06, "formation_energy_eV_per_atom": -0.094, "band_gap_eV": 0.0, "magnetic_order": "none"}, "notes_on_the_results": {"notes": ["Relaxed CuSe: space group P6_3/mmc, 12 atoms in the primitive cell, 19.52 Å³ per atom, 6.06 g/cm³", "Neighbours: Cu1 has 3 Se at 2.29 Å [CuSe₃ trigonal plane]. Cu2 has 4 Se (3 at 2.38 and 1 at 2.44 Å) [CuSe₄ tetrahedron, angles 106 to 113°]. Se1 has 5 Cu (3 at 2.29 and 2 at 2.44 Å). Se2 has 3 Cu at 2.38 Å and 1 Se at 2.41 Å. The shortest Cu–Cu distance is 3.34 Å.", "Formation energy: −0.094 eV per atom, from fcc Cu (space group Fm-3m) and trigonal Se (space group P3_121).", "Magnetism: no moments. No lower state came from starting with parallel spins.", "Band gap (AM05): none, so it is a metal. The density of states at the Fermi level, averaged over about 0.1 eV, is 0.30 per eV per atom."]}, "run_times": {"this_calculation": ["VASP, AM05 single point, 4 runs (12 atoms): from 44 s (128 k-points, light settings) to 98 s (128 k-points, spin-polarised, light settings) on 16 vCPUs, summing to 4.1 min.", "The learned potential PET-OMat, finite-difference Hessian to precondition DFT's relaxation, 2 runs (12 atoms): 8 to 9 s each on 4 vCPUs.", "VASP, AM05 relaxation, 2 runs (12 atoms, 3 steps): 1.9 min (300 k-points) and 20 min (128 k-points) on 16 vCPUs.", "VASP, AM05 single point with band energies (12 atoms, 300 k-points, bands at 66 k-points): 78 s on 16 vCPUs (Intel Xeon).", "Together these used 7.4 vCPU-hours."]}}